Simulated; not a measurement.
{"formula": "AgMgP2O7", "space_group": "C2", "property": "electronic permittivity and Born charges", "method": {"name": "HSE06 perturbation theory, with the ions held, on the structure from r²SCAN, in its magnetic order", "program": "dft", "known_error": "In our tests of HSE06 on 15 magnetic insulators, beside four in which it gave no value or didn't finish, the electronic permittivity was typically 6% from the measured one, and no crystal's mean error was much over 10%, except in two compounds of Eu, whose values were 20 and 51% too high, but no tested crystal had a moment on a 4d or 5d metal."}, "notes": ["The indices and the reflectance, at normal incidence, hold well below the gap and above the vibrations, and the polarisability is by Clausius and Mossotti's relation. A single permittivity is a mean over directions, and the single index and the reflectance follow from the mean electronic permittivity. The principal indices are listed lowest first, and the birefringence is their spread.", "Tensors have x along a and y in the plane of a and b, and a Born tensor is that of the atom at its site's listed position, with a row for each direction of the field. An element's sites are numbered in the structure's order.", "The structure's stability wasn't tested in HSE06.", "The remaining notes are on the crystal's structure and ground state.", "r²SCAN can choose the wrong magnetic order, or give one to a crystal that really has none."], "caution": "Some of these results are doubtful; see the notes after them.", "structure": {"cell": {"a": 6.718, "b": 8.455, "c": 4.556, "beta": 104.14}, "sites": [["Ag", "2a", 0, 0, 0], ["Mg", "2a", 0, 0.6193, 0], ["P", "4c", 0.2033, 0.2958, 0.4123], ["O", "2b", 0, 0.2341, 0.5], ["O", "4c", 0.1323, 0.8003, 0.2883], ["O", "4c", 0.1698, 0.4532, 0.2589], ["O", "4c", 0.2457, 0.1609, 0.2095]], "relaxed_in": "r²SCAN", "starting_structure": "a guess, made by putting other elements into another crystal's structure, and relaxing or resizing it with learned potentials"}, "values": {"electronic_permittivity": 3.67, "refractive_index": 1.92, "principal_refractive_indices": [1.677, 1.995, 2.056], "birefringence": 0.379, "reflectance_below_the_gap": 0.099, "electronic_polarisability_Å3_per_formula_unit": 14.1, "electronic_permittivity_tensor": [[3.22, 0, 0.64], [0, 3.98, 0], [0.64, 0, 3.82]], "born_charges_e": [{"site": "Ag", "mean": 2.55, "tensor": [[2.18, 0, 0.45], [0, 2.96, 0], [0.73, 0, 2.51]]}, {"site": "Mg", "mean": 2.3, "tensor": [[2.48, 0, -0.15], [0, 2.47, 0], [0.05, 0, 1.96]]}, {"site": "P", "mean": 4.07, "tensor": [[3.63, 0.92, 0.75], [0.03, 3.89, 1.29], [0.09, 0.19, 4.68]]}, {"site": "O1", "mean": -1.89, "tensor": [[-3.16, 0, 0.56], [0, -1.19, 0], [0.54, 0, -1.32]]}, {"site": "O2", "mean": -1.96, "tensor": [[-1.66, 0.23, -0.95], [0.43, -1.56, 0.85], [-0.89, 0.37, -2.67]]}, {"site": "O3", "mean": -1.67, "tensor": [[-1.3, -0.18, -0.03], [0.06, -2.07, 0.35], [-0.01, 0.61, -1.64]]}, {"site": "O4", "mean": -1.92, "tensor": [[-1.42, -0.46, -0.19], [-0.03, -2.37, -1.15], [0.14, -1.2, -1.95]]}]}, "ground_state": {"method": "r²SCAN", "program": "dft", "energy_above_hull_meV_per_atom": 1, "magnetic_order": "antiferromagnetic"}, "notes_on_the_results": {"notes": ["Where the gap without exact exchange is narrow or closed, as it is here, HSE06's electronic permittivity can be far off.", "The remaining notes are on the crystal's structure and ground state.", "Without a U, the gap in r²SCAN of a compound with moments on an open d shell can be several times too narrow."]}, "run_times": {"this_property": ["HSE06 single point (22 atoms, 30 k-points, spin-polarised): 44 s on 16 vCPUs (AMD EPYC).", "HSE06 DFPT permittivity and Born charges with their ground state (22 atoms, 30 k-points, further k-points of its own for the field's response, spin-polarised): 5.2 min on 32 vCPUs (AMD EPYC).", "Together these used 3.0 vCPU-hours."]}}